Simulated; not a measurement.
{"formula": "MnIrZn2", "space_group": "I4/mmm", "property": "phonon-limited electrical resistivity", "method": {"name": "Harmonic phonons and their coupling to each spin's electrons by linear response in PBEsol, without spin–orbit coupling, and then the Boltzmann equation with the spins held in the ground state's order, whose result our own script scales to the converged plasma energies", "program": "dft", "known_error": "It leaves out magnons and disorder of the spins, and in our tests it gave 0.24 to 0.79 times the measured resistivities of seven magnets that are ordered at 300 K, and Fe's current a polarisation of 21%, against 77% measured in a film (arXiv:2412.20531)."}, "notes": ["The mesh of phonons stands for a supercell 11 Å wide.", "The resistivity that is given without an axis is the inverse of the conductivity's mean over directions, any mean free path is a mean too, and each plasma energy a root mean square.", "Magnons and disorder of the spins are left out. They add to the resistivity and mix the two spins' currents, the more so the nearer the ordering temperature is, which isn't calculated here. Spin–orbit coupling, which mixes the spins, is left out too, and may matter with Ir.", "A magnet's phonons are interpolated plainly, with no correction from the mesh for the Fermi surface, which can put λ a fifth or more off.", "These numbers are for spins that are held in order, which can itself make directions differ. If the real crystal orders only below 300 K, or not at all, then at 300 K its current isn't polarised, and any disordered moments may scatter more than the phonons do.", "It's in PBEsol since we don't run r²SCAN's linear response on magnets.", "The remaining notes are on the crystal's structure and ground state.", "r²SCAN can give a metal moments that are too large, or that the real one lacks, and can choose the wrong order."], "caution": "Some of these results are doubtful; see the notes after them.", "values": {"resistivity_300K_microohm_cm": 9.5, "resistivity_by_axis_300K_microohm_cm": {"a": 12, "c": 6.9}, "current_weighted_mean_free_path_300K_nm": 15, "currents_spin_polarisation_towards_the_majority_percent": 69, "largest_size_of_that_polarisation_along_any_direction_percent": 81, "carriers_by_spin": {"majority": {"plasma_energy_eV": 4.9, "states_at_fermi_level_per_eV_per_atom": 0.17, "electron_phonon_coupling_lambda": 0.26, "transport_electron_phonon_coupling": 0.25}, "minority": {"plasma_energy_eV": 3.7, "states_at_fermi_level_per_eV_per_atom": 0.32, "electron_phonon_coupling_lambda": 0.73, "transport_electron_phonon_coupling": 0.75}}}, "structure": {"cell": {"a": 3.819, "c": 7.567}, "sites": [["Mn", "2a", 0, 0, 0], ["Ir", "2b", 0, 0, 0.5], ["Zn", "4d", 0, 0.5, 0.25]], "relaxed_in": "r²SCAN", "starting_structure": "a calculated one from the Alexandria database"}, "ground_state": {"method": "r²SCAN", "program": "dft", "energy_above_hull_meV_per_atom": 0, "magnetic_order": "ferromagnetic"}, "notes_on_the_results": {"notes": ["The values aren't for the structure given, but for the one to which it relaxes again in PBEsol, where its volume is 3.3% smaller and its cell's proportions change by 3%. The moments within its atoms' spheres are 13% below the ground state's, and its net moment is 3.82 μB per formula unit, against the ground state's 4.24.", "The current is shared between the spins by Ziman's formula, as if only phonons scattered, and no collision flipped a spin. Its polarisation is then +69% in the mean over directions, and runs from +58% to +81% with the direction.", "Any mean free path isn't scaled to the converged plasma energies, and its convergence wasn't checked. With an eighth of the points on the mesh for the Fermi surface, the resistivity differs by up to 1%. For any spin that carries much of the current, the full mesh's density of states is within 3% of the converged one. The phonons' own mesh wasn't refined. The phonons were calculated directly at none of the wavevectors that would double the primitive cell, so an instability there could be missed."]}, "run_times": {"this_property": ["PBEsol single point (4 atoms, 147 k-points, spin-polarised): 5 s on 4 vCPUs (Intel Xeon).", "PBEsol relaxation (4 atoms, 800 k-points, spin-polarised, 5 steps): 10 s on 4 vCPUs (Intel Xeon).", "PBEsol relaxation (4 atoms, 3,888 k-points, spin-polarised, 4 steps): 21 s on 16 vCPUs (Intel Xeon).", "PBEsol DFPT electron–phonon coupling with its ground state and Boltzmann resistivity (4 atoms, 9×9×9 k-mesh, 3×3×3 q-mesh, 22×22×22 fine k- and q-mesh, spin-polarised): 7.1 min on 60 vCPUs (Intel Xeon).", "Together these used 7.2 vCPU-hours."]}}